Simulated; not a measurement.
{"formula": "Zr5Fe2Pt", "space_group": "I4/mcm", "property": "relaxed structure and formation energy", "method": {"name": "r²SCAN", "program": "dft", "known_error": "On magnetic metals in our tests, it missed measured formation enthalpies by 0.08 eV per atom and volumes by 2% on average. Its competing phases and elements may have used any of our builds. Put on one zero, their energies agreed within 0.13 meV per atom in nine of ten, but about one magnetic run in fifty ended in another state."}, "notes": ["A learned potential took the relaxation's first steps, and DFT finished it. No distortion of lower symmetry was looked for, except any that an order of spins or orbitals brings, so the crystal may be unstable against one.", "The values with spin–orbit coupling rest on a further run, with no atom moved and the spins started along c. All the others leave it out.", "The hull is built from a list of measured and predicted phases of these elements, in the same method. Most of those were relaxed by a learned potential and then loosely by DFT, which in a few left the potential's cell as it was.", "In our tests the cohesive energies of 22 transition metals missed by 0.4 eV per atom on average, and a compound carries its elements' errors in proportion.", "The states at the Fermi level are averaged over about 0.1 eV.", "A label such as Zr1 counts that element's sites, in the structure's order.", "The formation energy is relative to ω-Zr (lower in r²SCAN than its usual form), ferromagnetic bcc Fe and fcc Pt.", "Our list of phases has no other structure of this formula, so none was compared.", "r²SCAN puts the magnetic metals Cr, Fe and Co too low in energy beside many of their compounds, so one that has been made can seem unstable, most of all where that element is among its competing phases. In our tests, the formation energies of CoSb, Co₂P, Zr₂Co, HfCo₂, FeGe, FeSi and Cr₃Si lay about 0.1 to 0.2 eV per atom above measured ones, but those of Pt's alloys with Cr or Fe (CrPt₃, FePt, FePt₃ and Fe₃Pt) lay about as far below.", "r²SCAN can give a metal moments that are too large, or that the real one lacks, and can choose the wrong order."], "structure": {"cell": {"a": 7.002, "c": 12.432}, "sites": [["Zr", "4c", 0, 0, 0], ["Zr", "16l", 0.1635, 0.6635, 0.1462], ["Fe", "8h", 0.3801, 0.8801, 0], ["Pt", "4a", 0, 0, 0.25]], "relaxed_in": "r²SCAN", "before_relaxation": {"source": "a calculated one from the Alexandria database", "space_group": "I4/mcm", "cell": {"a": 6.874, "c": 12.722}, "sites": [["Zr", "4c", 0, 0, 0], ["Zr", "16l", 0.1625, 0.6625, 0.1419], ["Fe", "8h", 0.3632, 0.8632, 0], ["Pt", "4a", 0, 0, 0.25]]}}, "values": {"formation_energy_eV_per_atom": -0.284, "energy_above_hull_meV_per_atom": 106, "cohesive_energy_eV_per_atom": 5.72, "band_gap_eV": 0.0, "states_at_fermi_level_per_eV_per_atom": 1.04, "unenhanced_sommerfeld_coefficient_mJ_per_K2_per_mol_of_atoms": 2.46, "density_g_per_cm3": 8.31, "volume_Å3_per_atom": 19.05, "magnetic_order": "antiferromagnetic", "kind_of_order_is_decided_in_this_method": true, "net_moment_μB_per_formula_unit": 0.0, "formation_energy_with_spin_orbit_eV_per_atom": -0.287, "band_gap_with_spin_orbit_eV": 0.0, "states_at_fermi_level_with_spin_orbit_per_eV_per_atom": 1.01, "dimensions_of_bonding": 3, "is_polar": false, "nearest_neighbours_Å": {"Fe–Fe": 2.37, "Zr–Fe": 2.71, "Zr–Pt": 2.92}, "neighbours": {"Zr1": "4 Fe at 2.79 Å, 2 Pt at 3.11 Å and 8 Zr at 3.19 Å", "Zr2": "3 Fe (2 at 2.71 and 1 at 2.81 Å), 2 Pt at 2.92 Å and 11 Zr at 3.10 to 3.70 Å", "Fe": "1 Fe at 2.37 Å and 8 Zr (4 at 2.71, 2 at 2.79 and 2 at 2.81 Å)", "Pt": "10 Zr (8 at 2.92 and 2 at 3.11 Å)"}, "lowest_mixture_of_other_formulas": [{"formula": "Zr3Pt", "space_group": "I-42m", "share_of_atoms": 0.5, "formation_energy_eV_per_atom": -0.63, "structure_is_from": "our own calculations"}, {"formula": "ZrFe2", "space_group": "Fd-3m", "share_of_atoms": 0.375, "formation_energy_eV_per_atom": -0.199, "structure_is_from": "the Materials Project"}, {"formula": "Zr", "share_of_atoms": 0.125}], "energy_above_that_mixture_meV_per_atom": 106}, "run_times": {"relaxation_and_ground_state": ["The learned potential PET-OMat, first guess at the structure, which DFT may not use (16 atoms): 10 s on 4 vCPUs (Intel Xeon).", "r²SCAN single point, 4 runs (16 atoms, spin-polarised): from 45 s (32 k-points) to 59 s (5×5×5 k-mesh, light settings) on 4 vCPUs (AMD EPYC), summing to 3.6 min.", "r²SCAN relaxation, 3 runs (spin-polarised): from 70 s (16 atoms, 147 k-points, 14 steps) to 2.3 min (32 atoms, 144 k-points, 7 steps) on 16 vCPUs (AMD EPYC), summing to 5.7 min.", "r²SCAN single point, 3 runs (16 atoms, light settings): from 10 s (5×5×5 k-mesh) to 22 s (5×5×5 k-mesh, spin-polarised) on 4 vCPUs (AMD EPYC), summing to 51 s.", "r²SCAN single point, 16 runs (spin-polarised): from 12 s (16 atoms, 5×5×5 k-mesh, light settings) to 97 s (32 atoms, 144 k-points) on 16 vCPUs, summing to 8.2 min.", "r²SCAN single point with band energies (32 atoms, 144 k-points, bands at 63 k-points, spin-polarised): 1.9 min on 16 vCPUs (AMD EPYC).", "r²SCAN single point with density of states (32 atoms, 32 k-points, 256-point k-mesh for the density of states, spin-polarised): 45 s on 16 vCPUs (AMD EPYC).", "r²SCAN+SOC single point with density of states (32 atoms, 32 k-points, 256-point k-mesh for the density of states): 2.5 min on 16 vCPUs (AMD EPYC).", "Together these used 5.4 vCPU-hours."]}}